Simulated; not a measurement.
{"formula": "PtCu2Au", "space_group": "Pmmm", "property": "Mössbauer parameters", "of": {"nucleus": "197Au"}, "method": {"name": "r²SCAN", "program": "dft", "known_error": "Those of linear gold(I) were 11 to 38% too small, and those of square-planar gold(III) up to 1.9 mm/s off, most of all where the measured one is near zero."}, "notes": ["Spin–orbit coupling is left out, which can move the gradients at and beside Pt and Au. In our tests it moved some heavy elements' by next to nothing, and Bi's in Bi₂Se₃ by over half.", "Where the asymmetry is near 1, the signs and Vzz's axis say little."], "values": {"sites": {"Au": {"isomer_shift_mm_per_s": null, "quadrupole_splitting_mm_per_s": 1.55, "Vzz_1e21_V_per_m2": 13.0, "asymmetry": 0.9, "Vzz_axis": "along b"}}}, "structure": {"cell": {"a": 2.827, "b": 3.509, "c": 5.629}, "sites": [["Pt", "1a", 0, 0, 0], ["Cu", "2t", 0.5, 0.5, 0.2393], ["Au", "1c", 0, 0, 0.5]], "relaxed_in": "r²SCAN", "starting_structure": "a calculated one from the Alexandria database"}, "ground_state": {"method": "r²SCAN", "program": "dft", "energy_above_hull_meV_per_atom": 0, "magnetic_order": "none"}, "notes_on_the_results": {"notes": ["The parameters are for atoms at rest. Velocities are for the γ ray of 77.3 keV. The splitting has the sign of eQVzz, for the ground level's tabulated quadrupole moment Q of +547 mb (Stone, IAEA, INDC(NDS)-0833, 2021).", "At Au the isomer shift comes out as +1.21 mm/s.", "By Löwdin's projections in the DFT code, Au's d orbitals hold 9.74 electrons, and dxy + dx²−y² − (dxz + dyz)/2 − dz² is −0.02, with z along the axis of Vzz. These counts move charge from anions to cations, so they compare only between sites with like neighbours, and to about 0.03 electron. A positive imbalance makes Vzz more positive, but uneven p orbitals, which aren't counted, often outweigh it.", "The isomer shift is against a source in Pt, from the density at the nucleus by a straight line that is fitted to the measured shifts of 12 sites. It misses those by nearly a fifth of their range, so the shift isn't given as a value."]}, "run_times": {"this_property": ["r²SCAN single point with electric field gradients (4 atoms, 17,248 k-points): 38 s on 16 vCPUs (Intel Xeon).", "r²SCAN single point with electric field gradients on a coarser k-mesh as a check (4 atoms, 7,106 k-points): 42 s on 4 vCPUs (Intel Xeon).", "r²SCAN single point (4 atoms, 3,780 k-points): 54 s on 4 vCPUs (Intel Xeon).", "Together these used 17 vCPU-minutes."]}}